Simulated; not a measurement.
{"formula": "Ba2DyUO6", "space_group": "I4/m", "property": "magnetic ground state among collinear orders", "method": {"name": "r²SCAN+U (U = 1 eV on uranium)", "program": "our DFT code", "known_error": "On oxides and halides of Ce and uranium we have tested it on only two measured magnets, which are too few to give its error."}, "notes": ["The moments are spins alone, and a site's is that within a sphere whose radius is about 0.4 of its atom's shortest bond.", "Dy is calculated as trivalent, with its 4f electrons held in the core, so their moment and levels are left out. Its PAW file is pslibrary's, regenerated with an added f projector that was set by agreement with VASP.", "The moments on uranium are the spins alone, without the orbital moment, which opposes the spin and is usually as large or larger. The real moments on uranium, and their order, may be quite different, or they may vanish.", "The ground state's band edges weren't searched for again with spin–orbit coupling, so its gap with that may be too wide. VASP's runs for spin–orbit coupling didn't start from the ground state's filling of the orbitals, and with a U they may have ended in others.", "In our tests on UO₂, CeO₂ and CeF₃, the gap in r²SCAN+U was about 1 to 3 eV too narrow (against the measured gaps in Chen and Kaltsoyannis, J. Phys. Chem. C 126, 11426, 2022; Lukens et al., Chemical Science, 2023; and Itoh et al., Journal of Luminescence, 2009).", "With spin–orbit coupling a gap in r²SCAN+U is usually too narrow, so it needn't be nearer the real one than the gap without.", "The ground state's values with spin–orbit coupling are our DFT code's without it, plus the changes that VASP finds in r²SCAN+U, since our DFT code can't add it with our PAW files that hold 4f electrons in the core."], "caution": "Some of these results are doubtful; see the notes after them.", "structure": {"cell": {"a": 6.116, "c": 8.814}, "sites": [["Ba", "4d", 0, 0.5, 0.25], ["Dy", "2a", 0, 0, 0], ["U", "2b", 0, 0, 0.5], ["O", "4e", 0, 0, 0.2554], ["O", "8h", 0.2041, 0.3078, 0]], "relaxed_in": "r²SCAN+U (U = 1 eV on uranium)", "starting_structure": "a calculated one from the Alexandria database"}, "values": {"magnetic_order_without_4f_moments": "antiferromagnetic", "kind_of_order_is_decided_in_this_method": false, "net_moment_without_4f_moments_μB_per_formula_unit": 0.0, "site_moments_without_4f_moments_μB": {"U": [0.9, -0.9]}, "with_spin_orbit": {"sizes_of_spin_moments_without_4f_moments_μB": {"U": 0.89}}, "without_it_on_the_same_k_points": {"sizes_of_spin_moments_without_4f_moments_μB": {"U": 0.92}}, "list_of_orders": [{"order": "the ground state's order (spins opposed in half of the U–U pairs at 6.12 Å and half at 6.17 Å)", "energy_meV_per_magnetic_atom": -0.5}, {"order": "spins opposed in none of the U–U pairs at 6.12 Å and all at 6.17 Å", "energy_meV_per_magnetic_atom": -0.2}, {"order": "parallel spins", "energy_meV_per_magnetic_atom": 0}, {"order": "spins opposed in all of the U–U pairs at 6.12 Å and half at 6.17 Å", "energy_meV_per_magnetic_atom": 0.0}]}, "ground_state": {"method": "r²SCAN+U", "program": "our DFT code", "energy_above_hull_meV_per_atom": 0}, "notes_on_the_results": {"notes": ["The values with spin–orbit coupling rest on a further run, with no atom moved and the spins started along c. All the others leave it out. That run, and the one without it on the same k-points, are VASP's in r²SCAN+U, since our DFT code can't add it with our PAW files that hold 4f electrons in the core. VASP's hold them there too. A small change in an actinide's spin doesn't show that the coupling matters little.", "By their coarse meshes of k-points, the list's energies can be several meV off.", "The magnetic order is undecided, since the lowest states are too close to rank with confidence. One of them has a net moment of 1.0 μB per formula unit, and the values are for another. Spins are opposed in half of the U–U pairs at 6.12 Å and in half at 6.17 Å. The spins form alternating (101) layers, 5.0 Å apart. With its spins parallel, the net moment is 1.00 μB per formula unit, which counts the spin outside the spheres too.", "This is the lowest state found from five collinear starts. The list's distances and energies, per U, are from rougher runs with fewer k-points, on the structure relaxed from parallel spins. With the full k-points, and relaxed only where that promised a gain, this state lies 0.5 meV per U below parallel spins. Relaxing this order promised next to no gain, so its structure is the one to which the parallel start relaxed. The gap depends on the order: in r²SCAN+U and on the same k-points, another state, with a net moment of 1.0 μB per formula unit, has a gap that is 0.07 eV narrower. The list leaves out the state without moments, which lies at +861.", "The electrons with a U may settle in several states, and this is the lowest that a search found in this cell."]}}